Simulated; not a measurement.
{"formula": "Mg4Pt2In5", "space_group": "P2/m", "property": "relaxed structure and formation energy", "method": {"name": "r²SCAN", "program": "our DFT code", "known_error": "On alloys and other crystals with few anions or none in our tests, it missed measured formation enthalpies by 0.05 eV per atom and volumes by 1.5% on average. Its competing phases and elements may have used any of our builds. Put on one zero, their energies agreed within 0.13 meV per atom in nine of ten, but about one magnetic run in fifty ended in another state."}, "notes": ["A learned potential took the relaxation's first steps, and DFT finished it. No distortion of lower symmetry was looked for, except any that an order of spins or orbitals brings, so the crystal may be unstable against one.", "The values with spin–orbit coupling rest on a further run, with no atom moved. All the others leave it out. In our tests on six compounds, our DFT code and VASP differed by 0.01 eV per atom on average in the coupling's effect on the formation energy.", "The hull is built from a list of measured and predicted phases of these elements, in the same method. Most of those were relaxed by a learned potential and then loosely by DFT, which in a few left the potential's cell as it was.", "In our tests the cohesive energies of 22 transition metals missed by 0.4 eV per atom on average, and a compound carries its elements' errors in proportion.", "The states at the Fermi level are averaged over about 0.1 eV.", "A label such as Mg1 counts that element's sites, in the structure's order.", "The formation energy is relative to hcp Mg, fcc Pt and tetragonal In.", "Our list of phases has no other structure of this formula, so none was compared."], "values": {"formation_energy_eV_per_atom": -0.411, "energy_above_hull_meV_per_atom": 63, "cohesive_energy_eV_per_atom": 3.16, "band_gap_eV": 0.0, "states_at_fermi_level_per_eV_per_atom": 0.33, "unenhanced_sommerfeld_coefficient_mJ_per_K2_per_mol_of_atoms": 0.79, "density_g_per_cm3": 7.63, "volume_Å3_per_atom": 21.0, "magnetic_order": "none", "formation_energy_with_spin_orbit_eV_per_atom": -0.399, "band_gap_with_spin_orbit_eV": 0.0, "states_at_fermi_level_with_spin_orbit_per_eV_per_atom": 0.34, "dimensions_of_bonding": 3, "is_polar": false, "nearest_neighbours_Å": {"Mg–Pt": 2.67, "Pt–In": 2.77, "In–In": 3.03}, "neighbours": {"Mg1": "2 Pt at 2.67 Å (74° apart), 8 In at 3.07 to 3.20 Å and 2 Mg at 3.21 Å", "Mg2": "4 Pt (2 at 2.71 and 2 at 2.74 Å), 3 Mg (2 at 3.21 and 1 at 3.25 Å) and 6 In (2 at 3.22, 2 at 3.25 and 2 at 3.31 Å)", "Pt": "6 Mg (2 at 2.67, 2 at 2.71 and 2 at 2.74 Å), 2 In at 2.77 and 2.84 Å and 3 Pt (1 at 2.98 and 2 at 3.21 Å)", "In1": "6 In (2 at 3.03, 2 at 3.19 and 2 at 3.21 Å) and 4 Mg at 3.07 Å", "In2": "1 Pt at 2.84 Å, 6 Mg (2 at 3.18, 2 at 3.25 and 2 at 3.31 Å) and 5 In (1 at 3.19, 3 at 3.21 and 1 at 3.40 Å)", "In3": "1 Pt at 2.77 Å, 5 In at 3.03 to 3.46 Å and 6 Mg (2 at 3.10, 2 at 3.20 and 2 at 3.22 Å)"}, "lowest_mixture_of_other_formulas": [{"formula": "Mg7Pt4In5", "space_group": "P-6m2", "share_of_atoms": 0.727, "formation_energy_eV_per_atom": -0.631, "structure_is_from": "our own calculations"}, {"formula": "Mg2In5", "space_group": "P4/mbm", "share_of_atoms": 0.159, "formation_energy_eV_per_atom": -0.096, "structure_is_by_analogy": true}, {"formula": "In", "share_of_atoms": 0.114}], "energy_above_that_mixture_meV_per_atom": 63}, "structure": {"cell": {"a": 7.585, "b": 3.207, "c": 9.506, "beta": 92.62}, "sites": [["Mg", "2m", 0.3013, 0, 0.1453], ["Mg", "2m", 0.305, 0, 0.5641], ["Pt", "2n", 0.4144, 0.5, 0.3559], ["In", "1b", 0, 0.5, 0], ["In", "2n", 0.0398, 0.5, 0.3357], ["In", "2n", 0.349, 0.5, 0.8579]], "relaxed_in": "r²SCAN", "before_relaxation": {"source": "a calculated one from the Alexandria database", "space_group": "P2/m", "cell": {"a": 7.599, "b": 3.249, "c": 9.667, "beta": 93.54}, "sites": [["Mg", "2m", 0.3034, 0, 0.1471], ["Mg", "2m", 0.3058, 0, 0.5611], ["Pt", "2n", 0.4144, 0.5, 0.3558], ["In", "1b", 0, 0.5, 0], ["In", "2n", 0.0376, 0.5, 0.3374], ["In", "2n", 0.3447, 0.5, 0.8533]]}}, "notes_on_the_results": {"notes": ["No moments survive from a start with parallel spins."]}, "run_times": {"relaxation_and_ground_state": ["The learned potential PET-MAD, first guess at the structure, which DFT may not use (11 atoms): 10 s on 4 vCPUs (AMD EPYC).", "Our DFT code, r²SCAN single point, 2 runs (11 atoms): 13 s (144 k-points, light settings) and 18 s (48 k-points, spin-polarised) on 4 vCPUs (AMD EPYC).", "Our DFT code, r²SCAN single point, 2 runs (11 atoms): 8 s (144 k-points, spin-polarised, light settings) and 16 s (400 k-points) on 16 vCPUs (AMD EPYC).", "Our DFT code, r²SCAN relaxation, 2 runs (11 atoms): 14 s (168 k-points, 5 steps) and 21 s (400 k-points, 6 steps) on 16 vCPUs (AMD EPYC).", "Our DFT code, r²SCAN single point with band energies (11 atoms, 192 k-points, bands at 284 k-points): 15 s on 16 vCPUs (AMD EPYC).", "Our DFT code, r²SCAN single point with density of states (11 atoms, 108 k-points, 864-point k-mesh for the density of states): 11 s on 16 vCPUs (AMD EPYC).", "Our DFT code, r²SCAN+SOC single point with density of states (11 atoms, 108 k-points, 864-point k-mesh for the density of states): 43 s on 16 vCPUs (AMD EPYC).", "Together these used 37 vCPU-minutes."]}}